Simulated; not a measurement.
{"series": "Responses to fields and strains: GaN with 4 X on cation sites and 4 Hf on cation sites, in a cell of 48 formula units, as a film at +2% strain", "what_changes": "the element X", "about": "These values are gathered from the members' own records, and the series may have further members that aren't given here. A pair of members is compared in the methods that have both. The methods disagree on it if two put it in opposite orders, each by more than any stated margin, and it's otherwise too close to tell if one is within that margin. Signs are counted likewise. A percentage is null where the mean size is within the margin. Agreement between methods doesn't show that they're right.", "quantities": [{"quantity": "the wurtzite phase's static permittivity along c", "methods_and_checks": ["DFT, for one domain at 0 K, from structures that the learned potential PET-MAD proposed. Each functional has its own relaxations. Against measurements, the static permittivity of stress-free cells in r²SCAN+rVV10 had errors of +0 to +1% (2 values) in GaN."], "members": [{"member": "Mg", "r²SCAN+rVV10": 12.52, "r²SCAN": 12.59, "PBEsol": 13.43, "LDA": 12.92}, {"member": "Ca", "r²SCAN+rVV10": 12.78, "r²SCAN": 12.86, "PBEsol": 13.68, "LDA": 13.18}, {"member": "Zn", "r²SCAN+rVV10": 13.32, "r²SCAN": 13.45, "PBEsol": 14.31, "LDA": 13.7}], "agreement": {"margin": 0.05, "all methods": {"on_each_member's_sign": {"agree": 3, "disagree": 0}, "on_each_pair's_order": {"agree": 3, "disagree": 0}}, "r²SCAN against r²SCAN+rVV10": {"on_each_member's_sign": {"agree": 3, "disagree": 0}, "on_each_pair's_order": {"agree": 3, "disagree": 0}, "mean_difference": 0.0933, "mean_absolute_difference_as_percent_of_the_mean_size": 0.7, "mean_absolute_difference_in_changes_between_members_as_percent_of_their_mean_size": 7.5}, "PBEsol against r²SCAN+rVV10": {"on_each_member's_sign": {"agree": 3, "disagree": 0}, "on_each_pair's_order": {"agree": 3, "disagree": 0}, "mean_difference": 0.933, "mean_absolute_difference_as_percent_of_the_mean_size": 7.3, "mean_absolute_difference_in_changes_between_members_as_percent_of_their_mean_size": 11.2}, "LDA against r²SCAN+rVV10": {"on_each_member's_sign": {"agree": 3, "disagree": 0}, "on_each_pair's_order": {"agree": 3, "disagree": 0}, "mean_difference": 0.393, "mean_absolute_difference_as_percent_of_the_mean_size": 3.1, "mean_absolute_difference_in_changes_between_members_as_percent_of_their_mean_size": 2.5}}}, {"quantity": "the wurtzite phase's e33, in C/m²", "methods_and_checks": ["DFT, for one domain at 0 K, from structures that the learned potential PET-MAD proposed. Each functional has its own relaxations. This quantity wasn't checked against measurements in GaN."], "members": [{"member": "Mg", "r²SCAN+rVV10": 1.59, "r²SCAN": 1.51, "PBEsol": 1.57, "LDA": 1.63}, {"member": "Ca", "r²SCAN+rVV10": 1.51, "r²SCAN": 1.43, "PBEsol": 1.5, "LDA": 1.58}, {"member": "Zn", "r²SCAN+rVV10": 1.52, "r²SCAN": 1.45, "PBEsol": 1.51, "LDA": 1.58}], "agreement": {"margin": 0.015, "all methods": {"on_each_member's_sign": {"agree": 3, "disagree": 0}, "on_each_pair's_order": {"agree": 2, "disagree": 0, "too_close_to_tell": 1}}, "r²SCAN against r²SCAN+rVV10": {"on_each_member's_sign": {"agree": 3, "disagree": 0}, "on_each_pair's_order": {"agree": 2, "disagree": 0, "too_close_to_tell": 1}, "mean_difference": -0.0767, "mean_absolute_difference_as_percent_of_the_mean_size": 5.0, "mean_absolute_difference_in_changes_between_members_as_percent_of_their_mean_size": 12.5}, "PBEsol against r²SCAN+rVV10": {"on_each_member's_sign": {"agree": 3, "disagree": 0}, "on_each_pair's_order": {"agree": 2, "disagree": 0, "too_close_to_tell": 1}, "mean_difference": -0.0133, "mean_absolute_difference_as_percent_of_the_mean_size": 0.9, "mean_absolute_difference_in_changes_between_members_as_percent_of_their_mean_size": 12.5}, "LDA against r²SCAN+rVV10": {"on_each_member's_sign": {"agree": 3, "disagree": 0}, "on_each_pair's_order": {"agree": 2, "disagree": 0, "too_close_to_tell": 1}, "mean_difference": 0.0567, "mean_absolute_difference_as_percent_of_the_mean_size": 3.7, "mean_absolute_difference_in_changes_between_members_as_percent_of_their_mean_size": 37.5}}}, {"quantity": "the wurtzite phase's d33 with its plane clamped, in pm/V", "methods_and_checks": ["DFT, for one domain at 0 K, from structures that the learned potential PET-MAD proposed. Each functional has its own relaxations. This quantity wasn't checked against measurements in GaN."], "members": [{"member": "Mg", "r²SCAN+rVV10": 5.55, "r²SCAN": 5.34, "PBEsol": 5.83, "LDA": 5.68}, {"member": "Ca", "r²SCAN+rVV10": 5.68, "r²SCAN": 5.43, "PBEsol": 6.0, "LDA": 5.94}, {"member": "Zn", "r²SCAN+rVV10": 5.07, "r²SCAN": 4.87, "PBEsol": 5.36, "LDA": 5.23}], "agreement": {"margin": 0.05, "all methods": {"on_each_member's_sign": {"agree": 3, "disagree": 0}, "on_each_pair's_order": {"agree": 3, "disagree": 0}}, "r²SCAN against r²SCAN+rVV10": {"on_each_member's_sign": {"agree": 3, "disagree": 0}, "on_each_pair's_order": {"agree": 3, "disagree": 0}, "mean_difference": -0.22, "mean_absolute_difference_as_percent_of_the_mean_size": 4.0, "mean_absolute_difference_in_changes_between_members_as_percent_of_their_mean_size": 8.2}, "PBEsol against r²SCAN+rVV10": {"on_each_member's_sign": {"agree": 3, "disagree": 0}, "on_each_pair's_order": {"agree": 3, "disagree": 0}, "mean_difference": 0.297, "mean_absolute_difference_as_percent_of_the_mean_size": 5.5, "mean_absolute_difference_in_changes_between_members_as_percent_of_their_mean_size": 6.6}, "LDA against r²SCAN+rVV10": {"on_each_member's_sign": {"agree": 3, "disagree": 0}, "on_each_pair's_order": {"agree": 3, "disagree": 0}, "mean_difference": 0.183, "mean_absolute_difference_as_percent_of_the_mean_size": 3.4, "mean_absolute_difference_in_changes_between_members_as_percent_of_their_mean_size": 21.3}}}, {"quantity": "the wurtzite phase's thickness coupling kt², in %", "methods_and_checks": ["DFT, for one domain at 0 K, from structures that the learned potential PET-MAD proposed. Each functional has its own relaxations. This quantity wasn't checked against measurements in GaN."], "members": [{"member": "Mg", "r²SCAN+rVV10": 7.4, "r²SCAN": 6.8, "PBEsol": 7.1, "LDA": 7.5}, {"member": "Ca", "r²SCAN+rVV10": 7.0, "r²SCAN": 6.4, "PBEsol": 6.9, "LDA": 7.4}, {"member": "Zn", "r²SCAN+rVV10": 6.1, "r²SCAN": 5.6, "PBEsol": 6.0, "LDA": 6.4}], "agreement": {"margin": 0.15, "all methods": {"on_each_member's_sign": {"agree": 3, "disagree": 0}, "on_each_pair's_order": {"agree": 2, "disagree": 0, "too_close_to_tell": 1}}, "r²SCAN against r²SCAN+rVV10": {"on_each_member's_sign": {"agree": 3, "disagree": 0}, "on_each_pair's_order": {"agree": 3, "disagree": 0}, "mean_difference": -0.567, "mean_absolute_difference_as_percent_of_the_mean_size": 8.3, "mean_absolute_difference_in_changes_between_members_as_percent_of_their_mean_size": 7.7}, "PBEsol against r²SCAN+rVV10": {"on_each_member's_sign": {"agree": 3, "disagree": 0}, "on_each_pair's_order": {"agree": 3, "disagree": 0}, "mean_difference": -0.167, "mean_absolute_difference_as_percent_of_the_mean_size": 2.4, "mean_absolute_difference_in_changes_between_members_as_percent_of_their_mean_size": 15.4}, "LDA against r²SCAN+rVV10": {"on_each_member's_sign": {"agree": 3, "disagree": 0}, "on_each_pair's_order": {"agree": 2, "disagree": 0, "too_close_to_tell": 1}, "mean_difference": 0.267, "mean_absolute_difference_as_percent_of_the_mean_size": 3.9, "mean_absolute_difference_in_changes_between_members_as_percent_of_their_mean_size": 23.1}}}, {"quantity": "the wurtzite phase's C33, in GPa", "methods_and_checks": ["DFT, for one domain at 0 K, from structures that the learned potential PET-MAD proposed. Each functional has its own relaxations. Against measurements, the stiffness of stress-free cells in r²SCAN+rVV10 had errors of −2 to +5% (5 values) in GaN."], "members": [{"member": "Mg", "r²SCAN+rVV10": 286.0, "r²SCAN": 284.0, "PBEsol": 269.0, "LDA": 288.0}, {"member": "Ca", "r²SCAN+rVV10": 265.0, "r²SCAN": 264.0, "PBEsol": 249.0, "LDA": 266.0}, {"member": "Zn", "r²SCAN+rVV10": 299.0, "r²SCAN": 297.0, "PBEsol": 282.0, "LDA": 302.0}], "agreement": {"margin": 1.5, "all methods": {"on_each_member's_sign": {"agree": 3, "disagree": 0}, "on_each_pair's_order": {"agree": 3, "disagree": 0}}, "r²SCAN against r²SCAN+rVV10": {"on_each_member's_sign": {"agree": 3, "disagree": 0}, "on_each_pair's_order": {"agree": 3, "disagree": 0}, "mean_difference": -1.67, "mean_absolute_difference_as_percent_of_the_mean_size": 0.6, "mean_absolute_difference_in_changes_between_members_as_percent_of_their_mean_size": 2.9}, "PBEsol against r²SCAN+rVV10": {"on_each_member's_sign": {"agree": 3, "disagree": 0}, "on_each_pair's_order": {"agree": 3, "disagree": 0}, "mean_difference": -16.7, "mean_absolute_difference_as_percent_of_the_mean_size": 5.9, "mean_absolute_difference_in_changes_between_members_as_percent_of_their_mean_size": 2.9}, "LDA against r²SCAN+rVV10": {"on_each_member's_sign": {"agree": 3, "disagree": 0}, "on_each_pair's_order": {"agree": 3, "disagree": 0}, "mean_difference": 2.0, "mean_absolute_difference_as_percent_of_the_mean_size": 0.7, "mean_absolute_difference_in_changes_between_members_as_percent_of_their_mean_size": 5.9}}}]}